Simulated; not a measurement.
{"formula": "BaAu2GaAl", "space_group": "P4/nmm", "property": "Mössbauer parameters", "of": {"nucleus": "197Au"}, "method": {"name": "r²SCAN", "program": "dft", "known_error": "Those of linear gold(I) were 11 to 38% too small, and those of square-planar gold(III) up to 1.9 mm/s off, most of all where the measured one is near zero."}, "notes": ["Spin–orbit coupling is left out, which can move the gradients at and beside Au. In our tests it moved some heavy elements' by next to nothing, and Bi's in Bi₂Se₃ by over half.", "The line was fitted to shifts from −1.47 to +2.45 mm/s, so one outside that range may be further off."], "values": {"sites": {"Au1": {"isomer_shift_mm_per_s": null, "quadrupole_splitting_mm_per_s": 1.76, "Vzz_1e21_V_per_m2": 16.6, "asymmetry": 0, "Vzz_axis": "along c"}, "Au2": {"isomer_shift_mm_per_s": null, "quadrupole_splitting_mm_per_s": -0.39, "Vzz_1e21_V_per_m2": -3.65, "asymmetry": 0, "Vzz_axis": "along c (towards a neighbouring Al)"}}}, "structure": {"origin_choice": 2, "cell": {"a": 4.701, "c": 10.321}, "sites": [["Ba", "2c", 0.25, 0.25, 0.2548], ["Au", "2a", 0.75, 0.25, 0], ["Au", "2c", 0.25, 0.25, 0.6309], ["Ga", "2b", 0.75, 0.25, 0.5], ["Al", "2c", 0.25, 0.25, 0.8856]], "relaxed_in": "r²SCAN", "starting_structure": "a calculated one from the Open Quantum Materials Database"}, "ground_state": {"method": "r²SCAN", "program": "dft", "energy_above_hull_meV_per_atom": 54, "magnetic_order": "none"}, "notes_on_the_results": {"notes": ["The parameters are for atoms at rest. Velocities are for the γ ray of 77.3 keV. The splitting has the sign of eQVzz, for the ground level's tabulated quadrupole moment Q of +547 mb (Stone, IAEA, INDC(NDS)-0833, 2021). A site's number counts its element's sites in the structure's order.", "At Au1 the isomer shift comes out as +5.16 mm/s.", "At Au2 the isomer shift comes out as +4.72 mm/s.", "By Löwdin's projections in the DFT code, Au1's d orbitals hold 9.62 electrons, and dxy + dx²−y² − (dxz + dyz)/2 − dz² is −0.02, with z along the axis of Vzz; Au2's d orbitals hold 9.57 electrons, and dxy + dx²−y² − (dxz + dyz)/2 − dz² is −0.01, with z along the axis of Vzz. These counts move charge from anions to cations, so they compare only between sites with like neighbours, and to about 0.03 electron. A positive imbalance makes Vzz more positive, but uneven p orbitals, which aren't counted, often outweigh it.", "The isomer shift is against a source in Pt, from the density at the nucleus by a straight line that is fitted to the measured shifts of 12 sites. It misses those by nearly a fifth of their range, so the shift isn't given as a value."]}, "run_times": {"this_property": ["r²SCAN single point with electric field gradients (10 atoms, 1,800 k-points): 1.9 min on 4 vCPUs (Intel Xeon).", "r²SCAN single point with electric field gradients on a coarser k-mesh as a check (10 atoms, 784 k-points): 37 s on 4 vCPUs (Intel Xeon).", "r²SCAN single point (10 atoms, 384 k-points): 27 s on 4 vCPUs (AMD EPYC).", "Together these used 12 vCPU-minutes."]}}